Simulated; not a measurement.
{"formula": "MnTiV4O12", "space_group": "C2", "property": "band gap", "method": {"name": "HSE06, without phonons or spin–orbit coupling", "program": "dft", "known_error": "In our tests on 44 magnetic insulators of 3d metals, HSE06 missed the measured gap, mostly an edge of absorption, by 0.7 eV on average, and was usually too wide."}, "notes": ["The least direct gap is taken within one spin.", "HSE06 can hold up moments and open a false gap in a compound that is really a metal, as many with one d electron or a mixed valence are.", "Coordinates of k are in the reciprocal axes of the conventional cell.", "The remaining notes are on the crystal's structure and ground state.", "r²SCAN+U can choose the wrong magnetic order, or give one to a crystal that really has none."], "caution": "The crystal's structure or ground state is in some doubt; see the notes after the results.", "structure": {"cell": {"a": 10.504, "b": 8.954, "c": 5.562, "beta": 107.86}, "sites": [["Mn", "2a", 0, -0.0038, 0], ["Ti", "2b", 0, 0.1739, 0.5], ["V", "4c", 0.2193, 0.6921, 0.0511], ["V", "4c", 0.2197, 0.4872, 0.5696], ["O", "4c", 0.1051, 0.0282, 0.3983], ["O", "4c", 0.1082, 0.1688, 0.8616], ["O", "4c", 0.1272, 0.3317, 0.4704], ["O", "4c", 0.1545, 0.6289, 0.746], ["O", "4c", 0.162, 0.5933, 0.2539], ["O", "4c", 0.1835, 0.879, 0.0763]], "relaxed_in": "r²SCAN+U (U = 1.7 eV on Mn, 1.4 eV on Ti and 1 eV on V)", "starting_structure": "a calculated one from the Alexandria database"}, "values": {"band_gap_eV": 2.17, "gap_type": "indirect", "valence_top_at": "Γ", "conduction_bottom_at": "zone-boundary point k = (0, 0, 0.5)", "least_direct_gap_eV": 2.23, "least_direct_gap_at": "zone-boundary point k = (0, 0, 0.5)", "sizes_of_the_largest_moments_within_atomic_spheres_μB": {"Mn": 4.18, "V": 0.72}}, "ground_state": {"method": "r²SCAN+U", "program": "dft", "energy_above_hull_meV_per_atom": 58, "band_gap_eV": 0.99, "magnetic_order": "ferromagnetic", "kind_of_order_is_decided_in_this_method": false}, "notes_on_the_results": {"notes": ["Both edges belong to the majority spin.", "The remaining notes are on the crystal's structure and ground state.", "The magnetic order is undecided, since the lowest states are too close to rank with confidence.", "The gap depends on the order: in r²SCAN+U and on the same k-points, another state, with opposed spins and no net moment, has a gap that is 0.27 eV wider."]}, "run_times": {"this_property": ["HSE06 single point with band energies (18 atoms, 36 k-points, bands at 6 k-points, spin-polarised): 1.8 min on 16 vCPUs (AMD EPYC)."]}}